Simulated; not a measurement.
{"formula": "Zr3Pt3ZnAl2", "space_group": "Amm2", "property": "optical response and colour of a metal", "method": {"name": "r²SCAN", "program": "dft", "known_error": "In our tests on 21 metals, its reflectance near 633 nm missed the measured one by 4 percentage points in the median, but by 19 to 28 in copper, TiN and AuAl₂, and in an earlier test by 38 in VN."}, "notes": ["The spectrum is that of independent particles, without local fields or spin–orbit coupling. The free electrons' damping isn't calculated, but taken as 0.1 eV. The transitions between bands are smeared by 0.1 eV, and their lifetimes, which would smooth peaks and dips, are left out.", "A reflectance is a flat surface's at normal incidence, and the colour is that of its mirror reflection in daylight. They and ε are means over polarisations. The film is free-standing and has that mean ε, and the sunlight is AM1.5G. The sphere is far smaller than the wavelength, and a value for a range is a mean over photon energy.", "The lowest plasmon is taken as the first energy at which ε₁ rises through zero with an ε₂ under 2, or under 5 if that zero is sharp. The strongest peak of energy loss can lie far higher. Over 8 eV ε₁ often grazes zero, so the plasmon can be many eV wide, and another zero could have counted. Its energy hasn't been tested against measurement."], "structure": {"cell": {"a": 3.595, "b": 12.276, "c": 7.186}, "sites": [["Zr", "2a", 0, 0, 0], ["Zr", "4d", 0, 0.1973, 0.3873], ["Pt", "2a", 0, 0, 0.5968], ["Pt", "4e", 0.5, 0.1702, 0.0855], ["Zn", "2b", 0.5, 0, 0.3253], ["Al", "4e", 0.5, 0.1274, 0.721]], "relaxed_in": "r²SCAN", "starting_structure": "a calculated one from the Open Quantum Materials Database"}, "values": {"unscreened_plasma_energy_of_free_electrons_eV": 3.46, "least_unscreened_plasma_energy_over_polarisations_eV": 1.38, "polarisation_of_plasmon_and_onset": "along a", "lowest_plasmon_eV": 16.67, "interband_onset_eV": null, "reflectance_percent": {"450 nm": 51, "550 nm": 58, "633 nm": 59, "650 nm": 58}, "permittivity_at_633_nm": {"ε1": 4.5, "ε2": 32}, "interband_ε2": {"0.5 eV": 25, "0.75 eV": 30, "1 eV": 26, "1.25 eV": 22, "1.5 eV": 24, "2 eV": 31, "3 eV": 13, "5 eV": 11}, "colour_CIELAB": {"L*": 80, "a*": 0, "b*": 6, "C*": 6}, "sunlight_absorbed_by_an_opaque_piece_percent": 44, "daylight_through_a_10_nm_film_percent": 18, "width_of_hyperbolic_range_eV": 0.19, "absorption_of_a_small_sphere_in_water_um2_per_um3": {"400 to 700 nm": 14, "700 to 1350 nm": 4.4}, "mean_interband_ε2_from_800_to_2500_nm": 25}, "ground_state": {"method": "r²SCAN", "program": "dft", "energy_above_hull_meV_per_atom": 0, "magnetic_order": "none"}, "notes_on_the_results": {"notes": ["The free electrons' plasma energy is 3.46 eV (5.5 along a, 1.4 along b and 1.9 along c). The plasmon is given for light polarised along a, where the crystal conducts best. That polarisation's ε₁ first rises through zero at 1.23 eV, but with an ε₂ of 18 that is too damped to count as a plasmon. The lowest zero that is sharp, or has little loss, is the plasmon at 16.67 eV.", "Up to 8 eV, the mean ε₂ of the transitions between bands has a local peak of 32 at 1.9 eV. For light polarised along a, the ε₂ of the transitions between bands is already over 1 at 0.3 eV, the lowest energy that is looked at, so no onset is given. A clear window, in which it stays under 1 just above the plasmon, is looked for only where the plasmon lies under 5 eV.", "At 633 nm, depending on the polarisation, it reflects 59% along a, 60% along b and 58% along c, a contrast of 2 points.", "The absorption of a small sphere of it in water has no strong, clear peak between 0.5 and 5 eV, but rises to 41 μm² per μm³ by 5 eV. The sphere's plasmon needs ε₁ near −3.5 and a small ε₂.", "From 0.40 eV to 0.59 eV the crystal is hyperbolic: ε₁ is negative for one polarisation and positive for another, and in both larger in size than ε₂. The loss matters least at 0.48 eV, where ε is −112 + 43i along a, 39 + 34i along b and 25 + 27i along c. Its lower end is set by the positive ε₁, and just beyond it ε is 35 + 35i along b. Its upper end is set by the positive ε₁, and just beyond it ε is 31 + 31i along c."]}, "run_times": {"this_property": ["r²SCAN single point with independent-particle optics (9 atoms, 384 k-points, 96-point k-mesh for the optics, 133 bands, k·p interpolation between the k-points): 90 s on 4 vCPUs (AMD EPYC)."]}}